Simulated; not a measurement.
{"formula": "C26H20Eu2N4O18", "space_group": "P-1", "property": "band gap and magnetic moments under pressure", "method": {"name": "r²SCAN+rVV10, from cells of slightly less and more volume with the shape and atoms relaxed, at 0 K", "program": "dft", "known_error": "In our tests of r²SCAN on nine mostly stiff crystals without moments, the gap's dE/d ln V was on average 1.0 eV from the measured one and its dE/dP 7 meV per GPa, though a soft crystal's error per GPa can be many times that, and those tests say nothing of a magnet's slopes."}, "notes": ["The remaining notes are on the crystal's structure and ground state.", "r²SCAN puts Eu's filled 4f levels too high, which narrows the gap of a compound of divalent Eu or closes it, and its volume can be 5% too small. It also binds trivalent Eu too weakly, by about 0.6 eV for each Eu atom beyond its usual error, in our test against measurement.", "Beside the open 4f shell of trivalent Ce, Eu or Yb, the gap in r²SCAN+rVV10 usually opens at the 4f levels, and was 4 to 8 times too narrow in our tests on five oxides.", "r²SCAN+rVV10 can choose the wrong magnetic order, or give one to a crystal that really has none."], "caution": "Some of these results are doubtful; see the notes after them.", "structure": {"cell": {"a": 8.325, "b": 9.756, "c": 9.791, "alpha": 101.89, "beta": 108.85, "gamma": 101.69}, "sites": [["N", "2i", 0.1364, 0.3371, 0.0041], ["N", "2i", 0.2658, 0.0579, 0.3401], ["H", "2i", 0.058, 0.1265, 0.0139], ["H", "2i", 0.1422, 0.0218, 0.486], ["H", "2i", 0.2086, 0.5426, 0.9797], ["H", "2i", 0.2143, 0.646, 0.2186], ["H", "2i", 0.2643, 0.6065, 0.6912], ["H", "2i", 0.285, 0.7724, 0.7757], ["H", "2i", 0.3501, 0.8178, 0.0963], ["H", "2i", 0.377, 0.4665, 0.8196], ["H", "2i", 0.3793, 0.2056, 0.7539], ["H", "2i", 0.3832, 0.084, 0.1881], ["Eu", "2i", 0.092, 0.3494, 0.3286], ["C", "2i", 0.0738, 0.7215, 0.4275], ["C", "2i", 0.1346, 0.1952, 0.9695], ["C", "2i", 0.1687, 0.8199, 0.3607], ["C", "2i", 0.1876, 0.9686, 0.4037], ["C", "2i", 0.211, 0.9857, 0.8389], ["C", "2i", 0.2224, 0.1458, 0.8805], ["C", "2i", 0.2224, 0.4338, 0.9517], ["C", "2i", 0.2305, 0.7625, 0.2519], ["C", "2i", 0.3052, 0.8562, 0.1853], ["C", "2i", 0.3117, 0.3884, 0.8627], ["C", "2i", 0.3134, 0.2437, 0.8265], ["C", "2i", 0.3225, 0.0035, 0.2311], ["C", "2i", 0.4881, 0.5086, 0.5763], ["O", "2i", 0.0049, 0.7782, 0.5127], ["O", "2i", 0.0481, 0.3803, 0.0855], ["O", "2i", 0.0731, 0.8983, 0.835], ["O", "2i", 0.0671, 0.5886, 0.3928], ["O", "2i", 0.2237, 0.6677, 0.7576], ["O", "2i", 0.2887, 0.1986, 0.3832], ["O", "2i", 0.3309, 0.485, 0.5701], ["O", "2i", 0.3362, 0.9522, 0.8109], ["O", "2i", 0.3755, 0.4558, 0.307]], "relaxed_in": "r²SCAN+rVV10", "starting_structure": "a measured one from the Crystallography Open Database"}, "values": {"gap_slope_with_pressure_meV_per_GPa": 35.3, "gap_slope_with_log_volume_eV": -0.7, "least_direct_gap_slope_with_log_volume_eV": -0.55, "log_moment_slope_with_log_volume": 0.02, "hydrostatic_bulk_modulus_GPa": 19.8}, "ground_state": {"method": "r²SCAN+rVV10", "program": "dft", "energy_above_hull_meV_per_atom": 280, "band_gap_eV": 0.65, "magnetic_order": "ferromagnetic", "kind_of_order_is_decided_in_this_method": false}, "notes_on_the_results": {"notes": ["With 2% less and more volume (steps of 0.02 in ln V), and the shape and atoms relaxed, in the same magnetic order, the pressure changes by +0.42 and −0.37 GPa, which is a bulk modulus of 19.8 GPa. Each 1% of volume changes a by 0.11%, b by 0.14% and c by 0.50%, and the angles too.", "The r²SCAN+rVV10 gap changes by +13 meV when squeezed and by −15 meV when stretched, so dE/d ln V is −0.70 eV and dE/dP is 35.3 meV per GPa.", "The least direct gap changes by +11 meV when squeezed and by −11 meV when stretched, so its dE/d ln V is −0.55 eV and its dE/dP is 27.7 meV per GPa.", "The integral of the spin density's size, which is 0.18 μB per atom, changes by −0.04% when squeezed and by +0.05% when stretched, so d ln m/d ln V is 0.02. The net moment doesn't change.", "A slope of under 1 eV in the volume is within the method's error, so even its sign is unsure.", "The remaining notes are on the crystal's structure and ground state.", "Its Eu has a moment of about 6 μB, which marks it as trivalent, or nearly so. The real trivalent ion has no moment in its ground state, since its orbital moment, which is left out here, cancels its spin. r²SCAN+rVV10 also puts its one empty majority-spin 4f level at or just above the Fermi level, which closes any real gap or makes it far too narrow.", "The magnetic order is undecided, since the lowest states are too close to rank with confidence."]}, "run_times": {"this_property": ["r²SCAN+rVV10 relaxation in a fixed cell, 11 runs (70 atoms, 72 k-points, spin-polarised): from 2.2 min (4 steps) to 5.9 min (8 steps) on 16 vCPUs (AMD EPYC), summing to 45 min.", "r²SCAN+rVV10 single point with band energies, 3 runs (70 atoms, 72 k-points, bands at 69 k-points, spin-polarised): 99 s to 2.2 min each on 16 vCPUs (AMD EPYC), summing to 5.7 min.", "Together these used 14 vCPU-hours."]}}